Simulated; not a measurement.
{"formula": "CsRbGeOS2", "space_group": "C2/m", "property": "effective masses", "method": {"name": "r²SCAN+rVV10 without spin–orbit coupling or phonons, as the bare bands' conductivity masses, averaged over each edge's carriers at 300 K", "program": "The DFT code and BoltzTraP2 26.3.1", "known_error": "We have no test on bands as narrow as its holes', whose masses depend strongly on the functional, and whose real carriers often hop as small polarons, while in our tests the electrons' masses of 12 semiconductors were 8% off HSE06's."}, "notes": ["A carrier's mass is the harmonic mean over directions.", "The distance to the next band is the least at one k-point, among the states within 0.1 eV of the edge.", "Coordinates of k are in the reciprocal axes of the conventional cell.", "The remaining notes are on the crystal's structure and ground state.", "The gap in r²SCAN+rVV10 is typically 20 to 30% too narrow, by our tests."], "values": {"electron_mass_mₑ": 0.44, "electron_masses_by_direction_mₑ": {"at 3° from [10−1]": 0.34, "at 23° from the normal to the ab plane": 0.43, "along b": 0.65}, "electron_density_of_states_mass_mₑ": 0.44, "effective_density_of_conduction_states_at_300_K_per_cm3": 7.3e+18, "conduction_bottom_at": "Γ", "distance_to_the_next_conduction_band_eV": 1.17, "hole_mass_mₑ": 3.5, "hole_masses_by_direction_mₑ": {"along b": 1.6, "at 19° from the normal to the ab plane": 7.2, "at 19° from a": 11}, "hole_density_of_states_mass_mₑ": 5.2, "effective_density_of_valence_states_at_300_K_per_cm3": 3e+20, "valence_top_at": "zone-boundary point k = (1, 0, 0)", "distance_to_the_next_valence_band_eV": 0.01}, "structure": {"cell": {"a": 13.896, "b": 6.836, "c": 9.489, "beta": 128.85}, "sites": [["Cs", "4i", 0.0624, 0, 0.3049], ["Rb", "4i", 0.3112, 0, 0.2024], ["Ge", "4i", 0.3925, 0, 0.833], ["O", "4g", 0, 0.3135, 0], ["S", "4i", 0.2182, 0, 0.7828], ["S", "4i", 0.3893, 0, 0.6033]], "relaxed_in": "r²SCAN+rVV10", "starting_structure": "a calculated one from the Open Quantum Materials Database"}, "ground_state": {"method": "r²SCAN+rVV10", "program": "dft", "energy_above_hull_meV_per_atom": 13, "magnetic_order": "none"}, "run_times": {"this_property": ["r²SCAN+rVV10 single point with band energies, 6 runs (12 atoms, 36 k-points): from 5 s (bands at 46 k-points) to 25 s (bands at 320 k-points) on 16 vCPUs, summing to 71 s.", "BoltzTraP2, band interpolation and Boltzmann transport (12 atoms, 6 bands, 610 irreducible k-points): 21 s on 4 vCPUs (AMD EPYC).", "Together these used 20 vCPU-minutes."]}}